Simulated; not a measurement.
{"formula": "VSiP", "space_group": "C2/m", "property": "electric field gradients and quadrupole couplings", "method": {"name": "r²SCAN", "program": "dft", "known_error": "In our tests on 74 crystals, 83 quadrupole couplings of various elements lay typically 10% from the measured ones, and within 25% four times in five, though small ones can be far off."}, "notes": ["The gradients are for atoms at rest. Vzz is the tensor's principal value of largest size. A coupling is the size of eQVzz/h, for the isotope's tabulated quadrupole moment Q (Stone, IAEA, INDC(NDS)-0833, 2021)."], "caution": "Some of these results are doubtful; see the notes after them.", "structure": {"cell": {"a": 8.155, "b": 3.113, "c": 6.279, "beta": 112.71}, "sites": [["V", "4i", 0.0017, 0, 0.2633], ["Si", "4i", 0.3391, 0, 0.9248], ["P", "4i", 0.3359, 0, 0.4075]], "relaxed_in": "r²SCAN", "starting_structure": "a calculated one from the Alexandria database"}, "values": {"sites": {"V": {"Vzz_1e21_V_per_m2": -2.0, "asymmetry": 0.11, "Vzz_axis": "along its bonds to P and Si", "isotope": "51V", "quadrupole_coupling_size_MHz": 2.51, "highest_NQR_line_MHz": 0.537}, "Si": {"Vzz_1e21_V_per_m2": -0.77, "asymmetry": 0.25}, "P": {"Vzz_1e21_V_per_m2": 1.09, "asymmetry": 0.71}}}, "ground_state": {"method": "r²SCAN", "program": "dft", "energy_above_hull_meV_per_atom": 121, "magnetic_order": "none"}, "notes_on_the_results": {"notes": ["By Löwdin's projections, V's d orbitals hold 4.26 electrons, and dxy + dx²−y² − (dxz + dyz)/2 − dz² is −0.10, with z along the axis of Vzz. These counts move charge from anions to cations, so they compare only between sites with like neighbours, and to about 0.03 electron. A positive imbalance makes Vzz more positive, but uneven p orbitals, which aren't counted, often outweigh it.", "At Si and P, a coarser mesh of k-points may change the gradient by up to a quarter, or by 0.04 × 10²¹ V/m² where it is small."]}, "run_times": {"this_property": ["r²SCAN single point with electric field gradients, 2 runs (6 atoms): 6 s (2,800 k-points) and 11 s (5,880 k-points) on 16 vCPUs (AMD EPYC).", "r²SCAN single point (6 atoms, 1,323 k-points): 15 s on 4 vCPUs (AMD EPYC).", "Together these used 5.5 vCPU-minutes."]}}